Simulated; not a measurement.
{"formula": "LiScAs2O7", "space_group": "C2", "property": "Raman spectrum", "method": {"name": "harmonic modes at Γ, from force constants, Born charges and Raman tensors by perturbation theory in r²SCAN, with Placzek's formula for a powder's areas at 532 nm and 300 K, off resonance", "program": "The DFT code, with our own scripts for the modes, their symmetries and their areas", "known_error": "In our tests on 40 insulators, half of 110 measured Raman lines were met within 1.4%, and nine in ten within 7%; none of those crystals had an imaginary mode at Γ."}, "notes": ["Strongest means of largest area. Widths aren't calculated, and a narrow line may stand taller.", "A mode whose frequency is imaginary or zero has no Raman strength.", "Only a few kinds of bond are examined in naming a mode's motion, so it may also stretch others.", "A negative frequency is an imaginary one.", "Stability away from Γ wasn't calculated.", "The remaining notes are on the crystal's structure and ground state.", "The gap in r²SCAN is typically 20 to 30% too narrow, by our tests."], "caution": "Some of these results are doubtful; see the notes after them.", "values": {"lines_allowed_by_symmetry": 30, "strongest_line_cm-1": null, "strongest_line_percent_of_area": null, "strongest_line_efficiency_1e-9_per_cm_per_sr": null, "total_efficiency_1e-9_per_cm_per_sr": null, "lines": [{"frequency_cm-1": -44, "symmetry": "B", "area_percent_of_strongest": null, "kinetic_energy_and_motion": "Li 50%, O 48%"}, {"frequency_cm-1": 95, "symmetry": "A", "area_percent_of_strongest": null, "kinetic_energy_and_motion": "O 81%, As 16%; bends As₂O₇ groups"}, {"frequency_cm-1": 124, "symmetry": "B", "area_percent_of_strongest": null, "kinetic_energy_and_motion": "As 43%, O 42%; turns As₂O₇ groups"}, {"frequency_cm-1": 165, "symmetry": "B", "area_percent_of_strongest": null, "kinetic_energy_and_motion": "O 76%"}, {"frequency_cm-1": 170, "symmetry": "A", "area_percent_of_strongest": null, "kinetic_energy_and_motion": "O 55%, As 43%; turns As₂O₇ groups"}, {"frequency_cm-1": 200, "symmetry": "A", "area_percent_of_strongest": null, "kinetic_energy_and_motion": "O 63%, As 18%, Sc 18%; bends As₂O₇ groups"}, {"frequency_cm-1": 209, "symmetry": "B", "area_percent_of_strongest": null, "kinetic_energy_and_motion": "Li 57%, Sc 21%, O 19%"}, {"frequency_cm-1": 212, "symmetry": "B", "area_percent_of_strongest": null, "kinetic_energy_and_motion": "O 59%, As 19%"}, {"frequency_cm-1": 257, "symmetry": "B", "area_percent_of_strongest": null, "kinetic_energy_and_motion": "O 50%, Li 23%; bends As₂O₇ groups"}, {"frequency_cm-1": 277, "symmetry": "A", "area_percent_of_strongest": null, "kinetic_energy_and_motion": "Li 44%, O 41%"}, {"frequency_cm-1": 279, "symmetry": "B", "area_percent_of_strongest": null, "kinetic_energy_and_motion": "O 57%, Sc 27%; bends As₂O₇ groups"}, {"frequency_cm-1": 301, "symmetry": "B", "area_percent_of_strongest": null, "kinetic_energy_and_motion": "O 82%; bends As₂O₇ groups"}, {"frequency_cm-1": 304, "symmetry": "A", "area_percent_of_strongest": null, "kinetic_energy_and_motion": "O 49%, Li 45%"}, {"frequency_cm-1": 306, "symmetry": "B", "area_percent_of_strongest": null, "kinetic_energy_and_motion": "O 52%, As 19%, Sc 17%"}, {"frequency_cm-1": 347, "symmetry": "A", "area_percent_of_strongest": null, "kinetic_energy_and_motion": "O 83%; bends As₂O₇ groups"}, {"frequency_cm-1": 370, "symmetry": "A", "area_percent_of_strongest": null, "kinetic_energy_and_motion": "O 54%, As 28%; bends As₂O₇ groups"}, {"frequency_cm-1": 374, "symmetry": "A", "area_percent_of_strongest": null, "kinetic_energy_and_motion": "O 51%, As 34%; bends As₂O₇ groups"}, {"frequency_cm-1": 392, "symmetry": "B", "area_percent_of_strongest": null, "kinetic_energy_and_motion": "O 97%; bends As₂O₇ groups"}, {"frequency_cm-1": 407, "symmetry": "B", "area_percent_of_strongest": null, "kinetic_energy_and_motion": "Sc 47%, As 26%, O 24%; stretches Sc–O"}, {"frequency_cm-1": 420, "symmetry": "A", "area_percent_of_strongest": null, "kinetic_energy_and_motion": "O 71%, As 15%; bends As₂O₇ groups"}, {"frequency_cm-1": 457, "symmetry": "A", "area_percent_of_strongest": null, "kinetic_energy_and_motion": "O 91%; bends As₂O₇ groups"}, {"frequency_cm-1": 474, "symmetry": "B", "area_percent_of_strongest": null, "kinetic_energy_and_motion": "O 73%, As 16%; bends As₂O₇ groups"}, {"frequency_cm-1": 521, "symmetry": "A", "area_percent_of_strongest": null, "kinetic_energy_and_motion": "O 66%, As 32%; stretches As–O symmetrically"}, {"frequency_cm-1": 787, "symmetry": "B", "area_percent_of_strongest": null, "kinetic_energy_and_motion": "O 90%; stretches As–O"}, {"frequency_cm-1": 831, "symmetry": "B", "area_percent_of_strongest": null, "kinetic_energy_and_motion": "O 78%, As 22%; stretches As–O antisymmetrically"}, {"frequency_cm-1": 832, "symmetry": "A", "area_percent_of_strongest": null, "kinetic_energy_and_motion": "O 84%, As 16%; stretches As–O antisymmetrically"}, {"frequency_cm-1": 853, "symmetry": "A", "area_percent_of_strongest": null, "kinetic_energy_and_motion": "O 82%, As 18%; stretches As–O antisymmetrically"}, {"frequency_cm-1": 879, "symmetry": "B", "area_percent_of_strongest": null, "kinetic_energy_and_motion": "O 86%; stretches As–O antisymmetrically"}, {"frequency_cm-1": 925, "symmetry": "B", "area_percent_of_strongest": null, "kinetic_energy_and_motion": "O 97%; stretches As–O"}, {"frequency_cm-1": 935, "symmetry": "A", "area_percent_of_strongest": null, "kinetic_energy_and_motion": "O 93%; stretches As–O"}], "optical_modes_by_where_symmetry_allows_them": {"Raman and infrared": "14A + 16B"}, "mean_electronic_permittivity": 3.21}, "structure": {"cell": {"a": 6.794, "b": 8.557, "c": 4.857, "beta": 103.97}, "sites": [["Li", "2a", 0, 0, 0], ["Sc", "2a", 0, 0.3798, 0], ["As", "4c", 0.2161, 0.7141, 0.409], ["O", "2b", 0, 0.7861, 0.5], ["O", "4c", 0.1116, 0.1957, 0.2814], ["O", "4c", 0.1755, 0.5415, 0.2506], ["O", "4c", 0.2475, 0.857, 0.1872]], "relaxed_in": "r²SCAN", "starting_structure": "a calculated one from the Materials Project"}, "ground_state": {"method": "r²SCAN", "program": "dft", "energy_above_hull_meV_per_atom": 0, "magnetic_order": "none"}, "notes_on_the_results": {"notes": ["By the unsettled areas, the line of largest area above 50 cm⁻¹, at 935 cm⁻¹ and of symmetry A, has an efficiency of 40.9 × 10⁻⁹ per cm and steradian, and 10% of the area of all the transverse lines above 50 cm⁻¹. Together, they have 415 × 10⁻⁹ per cm and steradian.", "The line at 879 cm⁻¹ is 95% as strong as the strongest, so a small error could make them change places.", "No strongest line or area counts as a value, since the structure is unstable as calculated.", "In the vibration at 935 cm⁻¹, with the largest move of an atom taken as 0.1 Å, the first-order changes of length include −0.01 to +0.11 Å for As–O (1.66 to 1.74 Å long, and changing most at 1.66) and −0.09 to −0.02 Å for Sc–O (2.03 to 2.14 Å long, and changing most at 2.03).", "For the three strongest lines by the unsettled areas, the sites with at least 15% of the kinetic energy are: O3 (76%) in the A line at 935 cm⁻¹; O1 (32%), O3 (30%) and O4 (23%) in the B line at 879 cm⁻¹; As (34%) and O4 (24%) in the A line at 374 cm⁻¹. An element's sites are numbered in the structure's order.", "An imaginary frequency means that in r²SCAN the crystal would distort along that vibration. Moving the atoms along the vibration at 44i cm⁻¹ would lower the space group to P1.", "Polar modes are given at their transverse frequencies, with only the Raman area that is scattered within about 15 cm⁻¹ of those. Their longitudinal and oblique waves scatter at other frequencies, up to 1007 cm⁻¹, and are left out of the lines, the total and the shares."]}, "run_times": {"this_property": ["r²SCAN DFPT Γ-point phonons, permittivity and Born charges with their ground state (11 atoms, 75 k-points, further k-points of its own for the field's response): 24 s on 16 vCPUs (AMD EPYC).", "r²SCAN DFPT Raman tensors and χ⁽²⁾ with their ground state (11 atoms, 36 k-points, 80-point k-mesh for the density and further k-points of its own for the field's response): 34 s on 16 vCPUs (AMD EPYC).", "Together these used 15 vCPU-minutes."]}}